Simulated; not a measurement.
{"formula": "GdMnO3", "space_group": "Pnma", "property": "sound speeds, the Debye temperature, and rough estimates of the thermal conductivity", "method": {"name": "Christoffel's equation for sound, starting from the crystal as relaxed in PBEsol", "program": "dft", "run_in": "PBEsol", "by_quantity": ["Debye temperature, longitudinal speed of sound, transverse speed of sound: PBEsol, from the elastic constants"], "in_general": "The elastic constants, from strained cells in the ground state's own method, give the speeds and the Debye temperature. Cahill's model gives the conductivity of a glass, and Slack's formula a rough one for the crystal, with no scattering calculated and the anharmonicity guessed from Poisson's ratio. In our test on 51 measured crystals, with r²SCAN's elastic constants, Slack's was typically off by a factor of 2.6, either way. The ground state's own program gives the stresses. Our own scripts fit the elastic constants to them, and apply the published formulas.", "caveats": ["The ground state's runs didn't search the filling of the open d or f shell, so a state of lower energy, perhaps with a gap, may have been missed."]}, "structure": {"cell": {"a": 5.619, "b": 7.533, "c": 5.271}, "sites": [["Gd", "4c", 0.071, 0.25, 0.4822], ["Mn", "4a", 0, 0, 0], ["O", "4c", 0.4716, 0.25, 0.5989], ["O", "8d", 0.1942, 0.5507, 0.7004]], "relaxed_in": "PBEsol", "starting_structure": "a measured one from the Crystallography Open Database"}, "values": {"longitudinal_sound_speed_of_a_polycrystal_in_km/s": 5.81, "shear_sound_speed_of_a_polycrystal_in_km/s": 2.9, "Debye_mean_of_the_sound_speeds_in_km/s": 3.23, "highest_sound_speed_in_any_direction_in_km/s": 6.21, "lowest_sound_speed_in_any_direction_in_km/s": 2.34, "acoustic_impedance_of_a_polycrystal_in_MRayl": 45.0, "Debye_temperature_from_the_elastic_constants_in_K": 431, "least_lattice_thermal_conductivity_at_300_K_by_Cahill's_model_in_W/(m_K)": 1.1, "lattice_thermal_conductivity_at_300_K_by_Slack's_formula_in_W/(m_K)": null}, "notes_on_the_results": {"notes": ["Sound, from the elastic constants by the DFT code's PBEsol: in a polycrystal 5.81 km/s lengthwise and 2.90 in shear, from a bulk modulus of 174 GPa, a shear modulus of 65.1 GPa and a density of 7.75 g/cm³. Its acoustic impedance is 45.0 MRayl.", "The three waves' speeds in km/s are 5.06, 3.44 and 2.93 along a; 6.07, 3.44 and 3.03 along b; 5.89, 3.03 and 2.93 along c. Over all directions they range from 2.34 to 6.21.", "Debye temperature: 431 K, from a mean speed of 3.23 km/s, which is over the single crystal's directions and weights the slowest waves most.", "Cahill's model gives 1.10 W/(m K) at 300 K for the conductivity that its lattice would have as a glass, which is roughly the least that it could have.", "In PBEsol it is a metal, whose electrons carry and scatter heat, so Slack's estimate is left out."]}, "run_times": {"this_calculation": ["PBEsol relaxation in a fixed cell for the elastic constants, 7 runs (20 atoms, 1,056 k-points, spin-polarised): from 7.8 min (5 steps) to 18 min (6 steps) on 16 vCPUs (Intel Xeon), summing to 96 min."]}}